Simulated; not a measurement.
{"formula": "Na4AlSbO6", "space_group": "C2", "property": "Bader charges", "method": {"name": "r²SCAN, with Bader's analysis of the density", "program": "our DFT code", "known_error": "In our tests on over 100 crystals, our DFT code's and VASP's mean charges of an element differed by 0.01 e in the median, and by about 0.3 e at most, in perchlorates, where our DFT code's match a calculation with all the electrons."}, "notes": ["A Bader charge is not an oxidation state: in a salt it's usually smaller, and in an alloy it also counts how the atoms share the space.", "Our own script averages the atoms' charges, and gives any maximum of the density on a bond between two like atoms of a non-metal or metalloid to those atoms.", "The values leave out spin–orbit coupling.", "The remaining notes are on the crystal's structure and ground state.", "The gap in r²SCAN is typically 20 to 30% too narrow, by our tests."], "structure": {"cell": {"a": 5.307, "b": 9.189, "c": 5.678, "beta": 108.54}, "sites": [["Na", "2a", 0, 0, 0], ["Na", "2a", 0, 0.3141, 0], ["Na", "2a", 0, 0.6641, 0], ["Na", "2b", 0, 0.1578, 0.5], ["Al", "2b", 0, 0.8256, 0.5], ["Sb", "2b", 0, 0.4907, 0.5], ["O", "4c", 0.1936, 0.6609, 0.7031], ["O", "4c", 0.238, 0.8444, 0.2972], ["O", "4c", 0.2471, 0.4685, 0.2968]], "relaxed_in": "r²SCAN", "starting_structure": "a calculated one from the Open Quantum Materials Database"}, "values": {"mean_charges_e": {"Na": 0.86, "Al": 2.57, "Sb": 2.95, "O": -1.49}, "mean_basin_volumes_Å3": {"Na": 7.6, "Al": 3.4, "Sb": 9.3, "O": 14.7}}, "ground_state": {"method": "r²SCAN", "program": "our DFT code", "energy_above_hull_meV_per_atom": 20, "magnetic_order": "none"}, "run_times": {"this_property": ["Our DFT code, r²SCAN single point with Bader charges (12 atoms, 294 k-points): 37 s on 4 vCPUs (Intel Xeon)."]}}